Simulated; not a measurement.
{"formula": "Y4C7", "space_group": "P2_1/c", "property": "point defect", "of": {"defect": "Al on C's site", "site": ["C", "4e", 0.3033, 0.6515, 0.243]}, "method": {"name": "r²SCAN supercell at one k-point, searched from several starting structures in PBEsol, corrected for its size, and set against HSE06's band edges", "program": "VASP 6.6.1, with our DFT code for the band edges and the permittivity, and pydefect 0.10.1 for the correction", "known_error": "Twenty-four acceptors' levels were 0.26 eV from measured ones on average, and mostly too deep; formation energies were 0.5 eV off for Schottky and Frenkel pairs, nearly all in halides, and a like calculation of neutral oxygen vacancies was 0.8 eV off."}, "notes": ["The remaining notes are on the crystal's structure and ground state.", "In an intermetallic compound, boride, carbide or silicide of a transition metal, the gap in r²SCAN can be too wide as well as too narrow."], "caution": "Some of these results are doubtful; see the notes after them.", "values": {"host_band_gap_eV": 1.18, "stable_charges": [0, -1], "transition_levels": [{"charges": "0/-1", "above_valence_band_eV": 0.33, "below_conduction_band_eV": 0.85}], "formation_energy_with_fermi_level_at_valence_band_top_eV": {"+1": 3.9, "0": 3.4, "-1": 3.74}, "formation_energy_with_fermi_level_in_mid_gap_eV": 3.14, "growth_for_these_energies": {"favours_the_defect": "most", "chemical_potentials_from_elements_at_0_K_eV": {"Al": -0.53, "C": -0.27}, "in_equilibrium_with": ["solid Y₂Al₂C₃ from our own calculations", "solid Y₃AlC₃ from the Materials Project"]}, "unpaired_electrons": {"0": 1, "-1": 0}, "capture_of_a_carrier": {"charge_before": 0, "captures": "electron", "zero_phonon_line_eV": 0.85, "relaxation_energy_eV": 0.32, "mean_phonon_energy_meV": 51, "huang_rhys_factor": 6.3, "classical_barrier_to_nonradiative_capture_eV": 0.22, "emission_peak_if_radiative_eV": 0.53, "emission_width_at_300_K_eV": 0.35}}, "structure": {"cell": {"a": 3.708, "b": 12.607, "c": 13.778, "beta": 98.74}, "sites": [["Y", "4e", 0.1247, 0.0392, 0.3817], ["Y", "4e", 0.1326, 0.1959, 0.7896], ["Y", "4e", 0.2642, 0.7373, 0.4924], ["Y", "4e", 0.3008, 0.015, 0.1077], ["C", "4e", 0.1674, 0.6405, 0.3243], ["C", "4e", 0.2084, 0.1169, 0.95], ["C", "4e", 0.2456, 0.1101, 0.5484], ["C", "4e", 0.3033, 0.6515, 0.243], ["C", "4e", 0.3749, 0.671, 0.1521], ["C", "4e", 0.4099, 0.5837, 0.7714], ["C", "4e", 0.4147, 0.1043, 0.6396]], "relaxed_in": "r²SCAN", "starting_structure": "a calculated one from the Materials Project"}, "ground_state": {"method": "r²SCAN", "program": "our DFT code", "energy_above_hull_meV_per_atom": 0, "magnetic_order": "none"}, "notes_on_the_results": {"notes": ["Charges from +1 to −1 were calculated, in a supercell of 132 atoms whose images lie 11.1 Å apart. There, at one mean-value k-point, away from Γ, VASP relaxed ten defect structures with PBEsol, and then, with r²SCAN, the best at each charge that the defect held. A relaxation stops, often at its first step in the second functional, once it is predicted to gain under 4 meV more in the first or 8 meV in the second, and that gain is counted. One that runs out of steps may have up to 50 meV left. The size correction (after Kumagai and Oba) uses a static permittivity of 27 to 36 by axis. Of three sites it is on the one that is lowest at a charge of −1, by 0.33 and 1.58 eV in PBEsol. Its other charges were started only there, and on another site its levels may differ. Of the seven sites that C has, only three were calculated.", "Aligned by the mean electrostatic potential, HSE06's valence-band top lies 0.28 eV below r²SCAN's, and its conduction-band bottom 0.06 eV above r²SCAN's, whose gap is 0.85 eV with the supercell's settings. Unless it is said below, a deep level stays put while those edges move, so its depth changes by that edge's shift.", "No positive state was found to be stable in the gap (though the crossing (+1/0) lies only 0.49 eV inside the valence band).", "At a charge of −1, it has 3 C at 1.85 to 2.10 Å, where C had 2 C at 1.30 to 1.34 Å, and lies 0.8 Å off the site. At a charge of 0, with one unpaired electron and 50% of the atoms' spin on two C, it has 3 C at 1.86 to 2.07 Å, where C had 2 C at 1.30 to 1.34 Å, and lies 0.9 Å off the site.", "At a charge of 0 the defect can capture an electron from the conduction-band bottom, which frees 0.85 eV. The atoms then move, by 1.4 amu^½ Å in mass-weighted distance, and give 0.32 eV to phonons, so the emission peaks at 0.53 eV. Of that relaxation, 0.09 eV is the correction for the cell's size, mostly for the ions' polarisation beyond it. The motion and its forces are only those within the cell. By the forces that set off that motion, the phonons' mean energy is 51 meV, and so the Huang–Rhys factor is 6.3. That makes the band 0.30 eV wide at half its height in the cold, and 0.35 eV at 300 K. The two states' parabolas cross 0.22 eV up, which is the classical barrier to capture without light. Any error in HSE06's gap passes into these energies. Stiff modes rule the phonons' mean energy, so the Huang–Rhys factor is a lower bound. In our tests in GaN, this method's emission peaks were 0.15 to 0.9 eV too low.", "At a charge of +1, where it isn't stable, the last carriers may be the band's own, which only so small a cell holds near the defect. Only the nearest neighbours are listed, so longer bonds may be left out."]}, "run_times": {"this_property": ["Our DFT code, r²SCAN single point (44 atoms, 16 k-points): 45 s on 4 vCPUs (Intel Xeon Platinum 8259CL).", "Our DFT code, HSE06 single point with band energies (44 atoms, 28 k-points, bands at 6 k-points): 8.2 min on 32 vCPUs (AMD EPYC).", "Our DFT code, r²SCAN single point with band energies (44 atoms, 32 k-points, bands at 4 k-points): 17 s on 16 vCPUs (AMD EPYC).", "Our DFT code, r²SCAN DFPT Γ-point phonons, permittivity and Born charges with their ground state (44 atoms, 40 k-points, further k-points of its own for the field's response): 7.5 min on 16 vCPUs (AMD EPYC).", "pydefect, finite-size charge corrections, 24 runs: 2 to 15 s each on 4 vCPUs, summing to 2.3 min.", "Its runs, timed or not, include those on the perfect crystal, and any on an element, but not those behind its hull of competing phases."]}}